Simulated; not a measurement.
{"formula": "Sr3CaBi2", "space_group": "Ibam", "property": "effective masses", "method": {"name": "r²SCAN+rVV10 without spin–orbit coupling or phonons, as the bare bands' conductivity masses, averaged over each edge's carriers at 300 K", "program": "The DFT code and BoltzTraP2 26.3.1", "known_error": "We have no test on magnets, whose masses depend strongly on the functional."}, "notes": ["A carrier's mass is the harmonic mean over directions.", "The distance to the next band is the least at one k-point, among the states within 0.1 eV of the edge.", "Spin–orbit coupling on its heavy atoms can change the masses markedly.", "The moments are held in their order, which a real crystal may have lost at 300 K. Another order, even of nearly the same energy, can halve or double a heavy mass.", "The remaining notes are on the crystal's structure and ground state.", "The ground state's band edges weren't searched for again with spin–orbit coupling, so its gap with that may be too wide. The ground state's two gaps alone don't show whether spin–orbit coupling has inverted the bands.", "Without spin–orbit coupling, the gap in r²SCAN+rVV10 of a compound of Pb, Bi or Po can be far wider than the real one, as it is in PbTe and Bi₂Te₃.", "r²SCAN+rVV10 can choose the wrong magnetic order, or give one to a crystal that really has none."], "values": {"electron_mass_mₑ": 0.67, "electron_masses_by_direction_mₑ": {"along b": 0.53, "along c": 0.77, "along a": 0.79}, "electron_density_of_states_mass_mₑ": 1.0, "effective_density_of_conduction_states_at_300_K_per_cm3": 2.7e+19, "distance_to_the_next_conduction_band_of_its_spin_eV": 0.0, "hole_mass_mₑ": 0.64, "hole_masses_by_direction_mₑ": {"along c": 0.62, "along b": 0.64, "along a": 0.65}, "hole_density_of_states_mass_mₑ": 1.6, "effective_density_of_valence_states_at_300_K_per_cm3": 5e+19, "distance_to_the_next_valence_band_of_its_spin_eV": 0.33}, "structure": {"cell": {"a": 7.004, "b": 18.136, "c": 6.989}, "sites": [["Sr", "4a", 0, 0, 0.25], ["Sr", "8j", 0.2461, 0.3233, 0], ["Ca", "4b", 0.5, 0, 0.25], ["Bi", "8j", 0.2452, 0.6332, 0]], "relaxed_in": "r²SCAN+rVV10", "starting_structure": "a calculated one from the Alexandria database"}, "ground_state": {"method": "r²SCAN+rVV10", "program": "dft", "energy_above_hull_meV_per_atom": 66, "magnetic_order": "antiferromagnetic"}, "notes_on_the_results": {"notes": ["Two bands of one spin meet at the conduction bottom, to within 5 meV.", "The magnetic cell is twice as large as the crystal's primitive cell. That folds the bands, so the next band can be the same one, brought from another wavevector."]}, "run_times": {"this_property": ["r²SCAN+rVV10 single point with band energies, 6 runs (24 atoms, 100 k-points, spin-polarised): from 72 s (bands at 18 k-points) to 11 min (bands at 320 k-points) on 16 vCPUs, summing to 25 min.", "BoltzTraP2, band interpolation and Boltzmann transport (24 atoms, 28 bands, 609 irreducible k-points): 13 s on 4 vCPUs (AMD EPYC).", "Together these used 6.8 vCPU-hours."]}}